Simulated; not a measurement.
{"formula": "Sr2MnNbO6", "space_group": "I4/m", "property": "magnetic ordering temperature, exchange couplings and magnons", "method": {"name": "r²SCAN+U (U = 1.7 eV on Mn) fit to collinear orders' energies, with a classical Monte Carlo", "program": "The DFT code and UppASD 6.0.2", "known_error": "On oxides and fluorides with a U it was mostly too low, and came within a quarter of the measured ordering temperature for 7 of 9 in our first test but only 1 of 11 in a second, where it gave 0.1 to 2 times the measured one, and it was far too high for a ferromagnetic iodide."}, "notes": ["These values belong to the calculated collinear order, which may well not be the real one, and another order would have others.", "The couplings are from the energies of collinear orders, with the relaxed crystal held. 14 runs were made, in cells of up to 40 atoms. The k-meshes have 36 to 90 points.", "The model leaves out anisotropy, which can hold a collinear order against a small gain.", "The Curie–Weiss temperature is much rougher than an ordering temperature, and can have the wrong sign where couplings compete.", "A coupling's neighbours are the number of such pairs that an atom of its first site has, on average.", "With the same couplings, quantum spins S would have mean-field and Curie–Weiss temperatures (S + 1)/S times as large as these classical ones.", "With a U the couplings and magnons may still be too strong. Classical spins order too low, which can hide that in the temperature.", "The remaining notes are on the crystal's structure and ground state.", "In our tests on oxides, the gap in r²SCAN with a U missed measured ones by 0.5 eV on average, and was about as often too wide as too narrow.", "r²SCAN+U can choose the wrong magnetic order, or give one to a crystal that really has none."], "caution": "Some of these results are doubtful; see the notes after them.", "structure": {"cell": {"a": 5.675, "c": 7.766}, "sites": [["Sr", "4d", 0, 0.5, 0.25], ["Mn", "2a", 0, 0, 0], ["Nb", "2b", 0, 0, 0.5], ["O", "4e", 0, 0, 0.243], ["O", "8h", 0.223, 0.2899, 0]], "relaxed_in": "r²SCAN+U (U = 1.7 eV on Mn)", "starting_structure": "a calculated one from the Materials Project"}, "values": {"neel_temperature_K": null, "mean_field_temperature_K": null, "curie_weiss_temperature_K": -37, "model_keeps_the_order": false, "magnon_bandwidth_meV": null, "mean_spins_with_what_they_induce_μB": {"Mn": 4.0}, "chief_couplings": [{"pair": "Mn–Mn", "distance_Å": 5.58, "neighbours": 8, "spins": "half opposed", "J_meV": -0.94}, {"pair": "Mn–Mn", "distance_Å": 5.68, "neighbours": 4, "spins": "opposed", "J_meV": -1.48}, {"pair": "Mn–Mn", "distance_Å": 7.77, "neighbours": 2, "spins": "parallel", "J_meV": -0.8}, {"pair": "Mn–Mn", "distance_Å": 8.03, "neighbours": 4, "spins": "parallel", "J_meV": 1.37}]}, "ground_state": {"method": "r²SCAN+U", "program": "dft", "energy_above_hull_meV_per_atom": 9, "magnetic_order": "antiferromagnetic"}, "notes_on_the_results": {"notes": ["They are fitted to E = −Σ J e·e over pairs of unit vectors, so a positive J favours parallel spins. There are 4 couplings, out to 8.0 Å, which take in those of longer bonds. The fit misses the energies by 0.13 meV per spin, where those energies span 11 meV per spin. So large a misfit could hide weak couplings that matter, so the results are rough. One of the orders lies 1.7 meV per spin below the calculated order.", "All of one atom's couplings add up to: Mn +9.81 meV. In such a sum each counts as positive where it favours this order. In the model, parallel spins lie 9.7 meV per spin above this order, with the structure held.", "Cooled in UppASD, the model ends in a spiral or canted state, 1.6 meV per spin below this order. That gain is 24.7% of the cooled state's energy. In that state the Mn–Mn pairs at 5.58 Å that are opposed in this order have a mean cosine of 0.00, and the Mn–Mn pairs at 5.58 Å that are parallel in this order have a mean cosine of 0.00.", "In a classical Monte Carlo (UppASD) the cooled state orders at 37 K, against 50 K in mean field. Since that state isn't the collinear order that was calculated, neither of its temperatures is given as a value.", "The remaining notes are on the crystal's structure and ground state.", "The crystal lies 9 meV per atom above another structure of this formula, one from the Materials Project in space group P2_1/m."]}, "run_times": {"this_property": ["r²SCAN+U single point, 12 runs (spin-polarised): from 11 s (20 atoms, 72 k-points) to 28 s (40 atoms, 36 k-points) on 16 vCPUs (AMD EPYC), summing to 3.9 min.", "r²SCAN+U single point, 2 runs (20 atoms, 72 k-points, spin-polarised): 23 to 24 s each on 4 vCPUs (AMD EPYC).", "UppASD, classical Heisenberg Monte Carlo temperature scan with the model's ground state (2 spins and 18 couplings per cell, supercells of some thousands of spins): 24 s on 16 vCPUs (AMD EPYC).", "Together these used 72 vCPU-minutes."]}}